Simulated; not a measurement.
{"formula": "La6PtSb2", "space_group": "P-62m", "property": "Mössbauer parameters", "of": {"nucleus": "121Sb"}, "method": {"name": "r²SCAN+rVV10", "program": "dft", "known_error": "These runs use the DFT code's usual PAW data, as the ground state did."}, "notes": ["The parameters are for atoms at rest. Velocities are for the γ ray of 37.13 keV. The coupling is eQVzz, for the ground level's tabulated quadrupole moment Q of −543 mb (Stone, IAEA, INDC(NDS)-0833, 2021).", "The hyperfine field rests on the calculated magnetic order, leaves out its orbital and dipolar parts, and isn't given as a value. At Sb in Pd₂MnSb it was 15% too large (Phys. Rev. C 13, OSTI 7362589).", "Spin–orbit coupling is left out, which can move the gradients at and beside Pt and Sb. In our tests it moved some heavy elements' by next to nothing, and Bi's in Bi₂Se₃ by over half.", "The gradients are those of the magnetic state, whose order, uneven filling of the orbitals or slight distortion can give a site a gradient or an asymmetry that the structure's symmetry forbids.", "The remaining notes are on the crystal's structure and ground state.", "r²SCAN+rVV10 can give a metal moments that are too large, or that the real one lacks, and can choose the wrong order."], "caution": "The crystal's structure or ground state is in some doubt; see the notes after the results.", "structure": {"cell": {"a": 8.761, "c": 4.232}, "sites": [["La", "3f", 0.4118, 0, 0], ["La", "3g", 0.7559, 0, 0.5], ["Pt", "1a", 0, 0, 0], ["Sb", "2d", "1/3", "2/3", 0.5]], "relaxed_in": "r²SCAN+rVV10", "starting_structure": "a calculated one from the Alexandria database"}, "values": {"sites": {"Sb": {"isomer_shift_mm_per_s": 1.33, "quadrupole_coupling_mm_per_s": -0.39, "Vzz_1e21_V_per_m2": 0.89, "asymmetry": 0.15, "Vzz_axis": "at right angles to c", "contact_hyperfine_field_T": null}}}, "ground_state": {"method": "r²SCAN+rVV10", "program": "dft", "energy_above_hull_meV_per_atom": 36, "magnetic_order": "ferrimagnetic"}, "notes_on_the_results": {"notes": ["At Sb the calculation gives a contact hyperfine field of +2.2 T, counted as positive along the crystal's net spin moment.", "By Löwdin's projections in the DFT code, Sb's valence shell holds 1.51 s and 3.75 p electrons, of which the p orbital along the axis of Vzz holds 1.24 electrons, and the two across it 1.25 each on average. These counts move charge from anions to cations, so they compare only between sites with like neighbours, and to about 0.03 electron. In our tests an imbalance of under 0.2 electron followed the gradient poorly. In a few test crystals an s electron was worth about −19 mm/s of shift, and a p electron +1.", "The isomer shift is against InSb, from the density at the nucleus by a straight line that is fitted to the measured shifts of 16 sites. How well it ranks similar crystals hasn't been tested.", "The remaining notes are on the crystal's structure and ground state.", "In its magnetic order, a distortion shifts atoms by up to 0.02 Å, which is averaged out in the structure that is given."]}, "run_times": {"this_property": ["r²SCAN+rVV10 single point with electric field gradients (9 atoms, 1,440 k-points, spin-polarised): 13 min on 16 vCPUs (Intel Xeon).", "r²SCAN+rVV10 single point with electric field gradients on a coarser k-mesh as a check (9 atoms, 660 k-points, spin-polarised): 7.4 min on 16 vCPUs (Intel Xeon).", "r²SCAN+rVV10 single point, 2 runs (9 atoms, 360 k-points, spin-polarised): 91 s to 7.1 min each on 16 vCPUs (AMD EPYC).", "Together these used 7.7 vCPU-hours."]}}